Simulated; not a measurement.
{"formula": "CsBrO3", "space_group": "R3m", "property": "Bader charges", "method": {"name": "r²SCAN, with Bader's analysis of the density", "program": "our DFT code", "known_error": "In our tests on over 100 crystals, our DFT code's and VASP's mean charges of an element differed by 0.01 e in the median, and by about 0.3 e at most, in perchlorates, where our DFT code's match a calculation with all the electrons."}, "notes": ["A Bader charge is not an oxidation state: in a salt it's usually smaller, and in an alloy it also counts how the atoms share the space.", "Our own script averages the atoms' charges, and gives any maximum of the density on a bond between two like atoms of a non-metal or metalloid to those atoms.", "The remaining notes are on the crystal's structure and ground state.", "The gap in r²SCAN is typically 20 to 30% too narrow, by our tests."], "values": {"mean_charges_e": {"Cs": 0.9, "Br": 2.09, "O": -1.0}, "mean_basin_volumes_Å3": {"Cs": 34.9, "Br": 14.6, "O": 17.1}}, "structure": {"cell": {"a": 6.514, "c": 8.23}, "sites": [["Cs", "3a", 0, 0, 0], ["Br", "3a", 0, 0, 0.468], ["O", "9b", 0.1344, 0.8656, 0.3848]], "relaxed_in": "r²SCAN", "starting_structure": "a calculated one from the Materials Project"}, "ground_state": {"method": "r²SCAN", "program": "our DFT code", "energy_above_hull_meV_per_atom": 135, "magnetic_order": "none"}, "run_times": {"this_property": ["Our DFT code, r²SCAN single point with Bader charges (5 atoms, 500 k-points): 7 s on 4 vCPUs (AMD EPYC)."]}}